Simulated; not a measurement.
{"step": "CN* → C* + N*", "face": "Pt(111)", "about": "Part of a network of reactions for the thermal atomic layer deposition of Pt on itself. The slab was cut from the crystal at rev-vdW-DF2's lattice (a = 3.954 Å), and is 6.8 Å thick, with its lowest 50% of atoms held. In rev-vdW-DF2's tests of this slab with Cl, CO and an adatom, a finer k-mesh than the energies' moved an energy of adsorption by up to 0.02 eV (1.5%), a wider cell (where the site was the same) by 0.03 eV (1.7%), and more held layers by 0.04 eV (2.7%), where the percentages are of those energies' mean size.", "method": "Plane-wave PAW DFT in our DFT code. rev-vdW-DF2 made the structures and vibrations, from starts that learned potentials proposed, and r²SCAN+rVV10, optB88-vdW and RPBE are single points on those structures. optB88-vdW is close kin to rev-vdW-DF2, so their agreement shows little, and RPBE has no dispersion, so it binds large fragments too weakly. A star marks what is adsorbed. Each fragment is alone in its cell on a clean face, where a film that grows is crowded and rough. Energies are electronic, with no zero-point energy unless they say so. The slab is Pt76, with its lowest 38 atoms held, in a cell of 1.29 nm² by 22.5 Å, with a dipole correction. Its k-mesh is 2×2 shifted for structures and 3×3 shifted for energies, which are extrapolated from a Gaussian smearing of 0.2 eV. Each energy had a search for lower electronic states. rev-vdW-DF2's also tested for a magnet, and the other methods have spin only where it found one. Wavenumbers are with the slab held still, so by the reduced mass the stretch of a bond to one of its atoms is too low, by up to about half where that atom is much the lighter. Reactants and products are each at their lowest found, and apart, from runs that aren't among those timed here. Atoms count as bonded within 1.22 times the sum of their covalent radii plus 0.1 Å, and hollows of different stacking aren't told apart.", "search": "The learned potential PET-MAD began 18 scans and 40 guesses with the bonds half made, and refined the lowest, which it also tried at 24 other places. Another learned potential climbed from 32 copies of the lowest tops. DFT tried 1 of the lowest paths, and a lower one may exist. Moves between sites and conformers are taken to be faster than the step. One calculator jumped between all these structures, which is the likely cause of any warning on its trajectory's energy.", "known_errors": ["Against 15 barriers of small molecules on Ru, Rh, Ir and NiAl, derived from measurements (three are those of functionals that match molecular beams, one of them RPBE), the mean absolute error was 0.41 eV (46% of the mean size) in rev-vdW-DF2, 0.50 (55%) in r²SCAN+rVV10, 0.35 (39%) in optB88-vdW and 0.16 (18%) in RPBE. On average rev-vdW-DF2 put the 7 from the gas 0.56 eV (77%) too low, the 5 splittings on the surface 0.29 eV (31%) too low and the 3 recombinations 0.28 eV (22%) too high. In rev-vdW-DF2, 29 differences between them of over 0.2 eV (0.87 on average) were 58% off, and 86% had the right sign. So rev-vdW-DF2 missed our pass mark (0.2 eV and 25%, with differences under 50% off and 85% right in sign). RPBE met it. Trends between faces are barely tested. No measured case had a halogen, a precursor or a large ligand, or was on Mo or a silicide.", "A random 162 steps were searched again on PET-MAD alone, about three times as hard and from another seed. In rev-vdW-DF2 its top was over 0.1 eV lower (about 14% of a typical barrier) in 24, and that much higher in 11. Only 10 of the lower ones were converged saddles that lead to the products, and those were at most 0.5 eV lower.", "As a test of the program alone, VASP made r²SCAN+rVV10 single points on the same structures for 1099 steps of smaller fragments without spin. Its barriers differed from our DFT code's by a mean 0.004 eV (0.6% of their mean size), and by at most 0.03."], "outcome": "The top is a saddle that was converged on DFT's forces, with a negative curvature along its mode. DFT relaxations from its two sides gave the structures before and after it. Those could stop at 0.05 eV/Å, so either may be a shelf and no true minimum.", "top_above_the_reactants_eV": {"rev-vdW-DF2": 1.56, "r²SCAN+rVV10": 1.44, "optB88-vdW": 1.7, "RPBE": 1.85, "range": "0.41 eV, 25% of their mean size (0.26 eV without RPBE)"}, "reaction_energy_eV": {"rev-vdW-DF2": -0.15, "r²SCAN+rVV10": -0.35, "optB88-vdW": -0.03, "RPBE": 0.08, "range": "0.43 eV, 282% of their mean size (0.32 eV without RPBE)", "signs": "differ, but only by RPBE's"}, "rates": {"about": "By transition-state theory, at kT/h over the highest in free energy of the top and the two sides, with no tunnelling, diffusion or count of equivalent paths. Where two fragments meet, a constant is per site, and is to be multiplied by both coverages. The adsorbate's atoms vibrate harmonically on a rigid slab, with imaginary modes and those under 50 cm⁻¹ raised to that, which understates the entropy of what is loosely bound.", "°C": [200, 300, 400], "forward": {"rev-vdW-DF2_zero_point_change_to_the_top_eV": -0.03, "rev-vdW-DF2_prefactor_over_the_top_at_300_°C_per_s": "1.3e+12", "log10_rate_constant_per_s": {"rev-vdW-DF2": [-4.2, -1.4, 0.6], "r²SCAN+rVV10": [-3.0, -0.3, 1.5], "optB88-vdW": [-5.7, -2.6, -0.4], "RPBE": [-7.3, -3.9, -1.5], "range": [4.3, 3.6, 3.0], "range_without_RPBE": [2.7, 2.3, 1.9]}}, "backward": {"rev-vdW-DF2_zero_point_change_to_the_top_eV": -0.04, "rev-vdW-DF2_prefactor_over_the_top_at_300_°C_per_s": "9.5e+12", "log10_rate_constant_per_s": {"rev-vdW-DF2": [-4.8, -1.7, 0.5], "r²SCAN+rVV10": [-5.8, -2.4, -0.1], "optB88-vdW": [-5.1, -1.9, 0.4], "RPBE": [-5.5, -2.2, 0.1], "range": [1.0, 0.7, 0.6], "range_without_RPBE": [1.0, 0.7, 0.6]}}}, "in_rev-vdW-DF2": {"apart": {"CN*": "C to 3 Pt; N to 1 Pt", "C*": "C to 3 Pt", "N*": "N to 3 Pt"}, "along_the_path": {"before": {"eV_against_the_top_on_the_structures_mesh": -0.24, "parting_C1–N2_Å": 1.36, "bonded": "C to 4 Pt; N to 3 Pt"}, "top": {"eV_against_the_top_on_the_structures_mesh": 0.0, "parting_C1–N2_Å": 1.68, "bonded": "C to 4 Pt; N to 3 Pt"}, "after": {"eV_against_the_top_on_the_structures_mesh": -0.75, "parting_C1–N2_Å": 2.5, "bonded": "C to 4 Pt; N to 3 Pt"}}, "at_the_top": {"bonds_to_the_slab_Å": {"C1–Pt(s)": [1.97, 2.0, 2.02, 2.03], "N2–Pt(s)": [1.98, 2.04, 2.04]}, "own_bonds_Å": {"C1–N2": 1.68}, "bader_charge_e": -0.79, "bader_charges_e": {"C1": -0.15, "N2": -0.64}, "work_function_eV": {"clean": 5.95, "with_it": 5.91}, "d_band_centre_of_the_bonded_atoms_when_clean_eV": -2.29, "largest_move_of_a_slab_atom_Å": 0.59, "wavenumbers_cm-1": "57 387 479 500 567 571", "structure_Å": "C1 0.00 0.00 -0.16; N2 -0.79 1.07 0.87; Pt(s) 0.03 -0.06 -2.16; Pt(s) 1.17 -1.55 0.16; Pt(s) 1.12 1.60 0.38; Pt(s) -1.86 -0.60 0.38; Pt(s) -1.86 2.50 0.02"}}, "doubts": ["Some of these results are doubtful; see the notes after them."], "notes_on_the_results": {"doubts": ["On a rigid slab the saddle has no imaginary mode, so its lowest one is left out of the rates."]}, "run_times": ["a search for a fragment's poses with the learned potential PET-MAD (78 atoms): 201 s on 16 vCPUs (Intel Xeon).", "a search for a step's saddles with the learned potential PET-MAD (78 atoms): 696 s on 16 vCPUs (AMD EPYC).", "rev-vdW-DF2 search for a saddle and its ends in our DFT code, with the learned potential PET-MAD choosing the steps (78 atoms): 1,564 s on 16 vCPUs (Intel Xeon).", "rev-vdW-DF2 relaxation of a slab in our DFT code (76 atoms): 85 s on 16 vCPUs (Intel Xeon).", "rev-vdW-DF2 single point on a slab in our DFT code, with a search for lower electronic states, 3 runs (76 to 78 atoms): 46 to 853 s each on 16 vCPUs (AMD EPYC, Intel Xeon).", "r²SCAN+rVV10 single point on a slab in our DFT code, with a search for lower electronic states, 2 runs (76 to 78 atoms): 208 to 384 s each on 16 vCPUs (AMD EPYC, Intel Xeon).", "optB88-vdW single point on a slab in our DFT code, with a search for lower electronic states, 2 runs (76 to 78 atoms): 71 to 94 s each on 16 vCPUs (AMD EPYC).", "RPBE single point on a slab in our DFT code, with a search for lower electronic states, 2 runs (76 to 78 atoms): 78 to 84 s each on 16 vCPUs (AMD EPYC).", "searches for saddles and their ends with a learned potential, and not DFT (78 atoms): 22 s on one shared H100.", "rev-vdW-DF2 force constants of an adsorbate by finite differences in our DFT code (78 atoms): 445 s on 16 vCPUs (Intel Xeon)."]}